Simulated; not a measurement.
{"formula": "TiTaSe", "space_group": "P4/nmm", "property": "one free layer's structure and bands, and the energy to peel it off the crystal", "method": {"name": "r²SCAN+rVV10", "program": "dft", "known_error": "In our tests its exfoliation energies lay within the wide scatter of measurements for three crystals and 35% under the one measurement for a fourth, and of gapless layers only graphene has been compared, whose work function it put 0.3 eV too low."}, "notes": ["The layer's values leave out spin–orbit coupling.", "The shortest contact between the crystal's layers is Se–Se.", "The layer was relaxed with about 14 Å of vacuum between its images, keeping its symmetry, and wasn't tested for distortions or unstable vibrations. Its cell is converged to about 0.3% by its stress, with any steps made between relaxations in fixed cells.", "The space group and the ground state are the bulk crystal's, as are the sizes of the errors in the later notes, though their warnings about the method hold for the layer too."], "values": {"exfoliation_energy_meV_per_Å2": 30.9, "exfoliation_energy_meV_per_atom": 58, "layer_band_gap_eV": 0.0, "layer_states_at_fermi_level_per_eV_per_atom": 0.52, "layer_work_function_eV": 4.34, "layer_magnetic_order": "none", "layer_thickness_between_outermost_nuclei_Å": 7.04, "layer_strain_when_freed_percent": -0.2, "layer_spacing_in_the_crystal_Å": 9.88, "shortest_contact_between_layers_Å": 3.72}, "structure": {"free_layer": {"layer_group_in_its_standard_setting": "p4/nmm", "cell": {"a": 3.345, "b": 3.345, "gamma": 90.0}, "columns": ["element", "x", "y", "height_Å"], "atoms": [["Ti", 0.5, 0.5, -2.454], ["Ti", 0.0, 0.0, 2.454], ["Ta", 0.0, 0.0, -0.767], ["Ta", 0.5, 0.5, 0.767], ["Se", 0.0, 0.0, -3.518], ["Se", 0.5, 0.5, 3.518]], "relaxed_in": "r²SCAN+rVV10"}, "bulk_crystal": {"origin_choice": 2, "cell": {"a": 3.352, "c": 9.88}, "sites": [["Ti", "2c", 0.25, 0.25, 0.2489], ["Ta", "2c", 0.25, 0.25, 0.923], ["Se", "2c", 0.25, 0.25, 0.6454]], "relaxed_in": "r²SCAN+rVV10", "starting_structure": "a calculated one from the Alexandria database"}}, "ground_state": {"method": "r²SCAN+rVV10", "program": "dft", "energy_above_hull_meV_per_atom": 20, "magnetic_order": "none"}, "run_times": {"this_property": ["r²SCAN+rVV10 single point, 5 runs (6 atoms): from 9 s (289 k-points, cell with vacuum) to 33 s (289 k-points, spin-polarised, cell with vacuum) on 4 vCPUs (AMD EPYC), summing to 1.7 min.", "r²SCAN+rVV10 single point (6 atoms, 2,023 k-points): 16 s on 16 vCPUs (AMD EPYC).", "r²SCAN+rVV10 relaxation in a fixed cell, 3 runs (6 atoms, 289 k-points, cell with vacuum, 4 steps): 8 to 9 s each on 16 vCPUs (AMD EPYC), summing to 25 s.", "r²SCAN+rVV10 single point with band energies (6 atoms, 289 k-points, bands at 120 k-points, cell with vacuum): 10 s on 16 vCPUs (AMD EPYC).", "Together these used 20 vCPU-minutes."]}}